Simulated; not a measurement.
{"formula": "CaYMg", "space_group": "P4/nmm", "property": "relaxed structure and formation energy", "method": {"name": "r²SCAN", "program": "dft", "known_error": "On alloys and other crystals with few anions or none in our tests, it missed measured formation enthalpies by 0.05 eV per atom and volumes by 1.5% on average. Its competing phases and elements may have used one too. Put on one zero, their energies agreed within 0.13 meV per atom in nine of ten, but about one magnetic run in fifty ended in another state."}, "notes": ["A learned potential took the relaxation's first steps, and DFT finished it. No distortion of lower symmetry was looked for, except any that an order of spins or orbitals brings, so the crystal may be unstable against one.", "The hull is built from a list of measured and predicted phases of these elements, in the same method. Most of those were relaxed by a learned potential and then loosely by DFT, which in a few left the potential's cell as it was.", "In our tests the cohesive energies of 22 transition metals missed by 0.4 eV per atom on average, and a compound carries its elements' errors in proportion.", "The states at the Fermi level are averaged over about 0.1 eV.", "The formation energy is relative to fcc Ca, hcp Y (ferromagnetic in r²SCAN, unlike the real metal; the moments lower that metal by about 40 meV per Y atom) and hcp Mg.", "Our list of phases has no other structure of this formula, so none was compared.", "r²SCAN can give a metal moments that are too large, or that the real one lacks, and can choose the wrong order."], "structure": {"origin_choice": 2, "cell": {"a": 3.896, "c": 12.912}, "sites": [["Ca", "2c", 0.25, 0.25, 0.1131], ["Y", "2c", 0.25, 0.25, 0.414], ["Mg", "2c", 0.25, 0.25, 0.7267]], "relaxed_in": "r²SCAN", "before_relaxation": {"source": "a calculated one from the Alexandria database", "space_group": "P4/nmm", "origin_choice": 2, "cell": {"a": 3.776, "c": 13.418}, "sites": [["Ca", "2c", 0.25, 0.25, 0.1079], ["Y", "2c", 0.25, 0.25, 0.4125], ["Mg", "2c", 0.25, 0.25, 0.7336]]}}, "values": {"formation_energy_eV_per_atom": -0.048, "energy_above_hull_meV_per_atom": 26, "cohesive_energy_eV_per_atom": 2.69, "band_gap_eV": 0.0, "states_at_fermi_level_per_eV_per_atom": 0.88, "unenhanced_sommerfeld_coefficient_mJ_per_K2_per_mol_of_atoms": 2.08, "density_g_per_cm3": 2.6, "volume_Å3_per_atom": 32.66, "magnetic_order": "antiferromagnetic", "kind_of_order_is_decided_in_this_method": true, "net_moment_μB_per_formula_unit": 0.0, "dimensions_of_bonding": 3, "is_polar": false, "nearest_neighbours_Å": {"Y–Mg": 3.3, "Ca–Mg": 3.44}, "neighbours": {"Ca": "4 Mg at 3.44 Å, 1 Y at 3.89 Å and 8 Ca (4 at 3.90 and 4 at 4.01 Å)", "Y": "4 Mg at 3.30 Å, 8 Y (4 at 3.54 and 4 at 3.90 Å) and 1 Ca at 3.89 Å", "Mg": "4 Y at 3.30 Å and 4 Ca at 3.44 Å"}, "shortest_distances_of_other_pairs_Å": {"Mg–Mg": 3.9}, "lowest_mixture_of_other_formulas": [{"formula": "YMg", "space_group": "Pm-3m", "share_of_atoms": 0.667, "formation_energy_eV_per_atom": -0.112, "structure_is_from": "the Materials Project"}, {"formula": "Ca", "share_of_atoms": 0.333}], "energy_above_that_mixture_meV_per_atom": 26}, "run_times": {"relaxation_and_ground_state": ["The learned potential PET-MAD, first guess at the structure, which DFT may not use (6 atoms): 16 s on 4 vCPUs (AMD EPYC).", "r²SCAN single point, 9 runs: from 7 s (6 atoms, 243 k-points, light settings) to 28 s (6 atoms, 243 k-points, spin-polarised, light settings) on 4 vCPUs (AMD EPYC), summing to 2.6 min.", "r²SCAN single point, 2 runs (12 atoms, spin-polarised, light settings): 13 s (100 k-points) and 17 s (128 k-points) on 16 vCPUs (AMD EPYC).", "r²SCAN relaxation, 4 runs (spin-polarised): from 30 s (6 atoms, 484 k-points, 6 steps) to 45 s (12 atoms, 242 k-points, 5 steps) on 16 vCPUs, summing to 2.4 min.", "r²SCAN single point with band energies (12 atoms, 242 k-points, bands at 77 k-points, spin-polarised): 36 s on 16 vCPUs (AMD EPYC).", "Together these used 67 vCPU-minutes."]}}